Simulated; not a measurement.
{"material": "amorphous SiO₂/largely crystalline HfO₂ with an oxide layer of 75% Po and 25% Lu", "family": "dipole layers between amorphous silica and largely crystalline hafnia", "design": {"dopant": "Lu", "codopant": "Po", "share": 75}, "added_cations_1e14_per_cm2": {"Lu": 1.81, "Po": 5.44}, "method": "Learned potentials made this structure. NEP89 quenched the two films, and PET-MAD relaxed them, and then, with every mass set to 25 u, melted the middle of the stack at 5000 K, held it at 3200 K for 4.5 ps, cooled it to 1400 K in 9 ps and then to 100 K, and relaxed it. r²SCAN at 500 eV (PAW, Γ point, dipole correction) then relaxed it for up to 12 steps, towards 0.12 eV/Å. Atoms tagged 0 stayed where the potentials put them, and those tagged 2 moved as one body. The undoped stacks' and crystalline oxides' values were calculated beforehand in the DFT code, with the same PAW files. A threshold shift is the vacuum step of a blank, which is the same stack with a layer of HfO₂, less this stack's.", "check_against_measurements": "This method missed its check: for six elements, differences between mean shifts were 0.32 V off, where 0.25 was allowed and predicting no change gives 0.44. That supports a large change's direction, and not its size. The other quantities are unchecked. No measured shift was compared for Lu. No measured shift was compared for Po.", "limits": "There is no silicon channel, gate metal or fixed charge, and the layer was put at the interface by hand. The potentials have no explicit long-range electrostatics. PET-MAD's energies favour large dipoles more than r²SCAN's do, so it probably exaggerates differences between layers. The slab's free faces can set its gap. The melt's height is fixed by an assumed volume for each oxide, which the added thickness mostly repeats.", "note": "This is one small glass. Its step scatters from glass to glass by 0.6 to 1.2 V, depending on the layer, so only the mean of many is a prediction. A state's shares are as the DFT code divides it among the atoms, and another division would give other shares.", "zero_of_the_shifts": "The blank only adds HfO₂ to HfO₂, which should shift nothing, yet its vacuum step lies 0.26 ± 0.05 V from that of the stack with no layer, for an unknown cause. So the zero of these shifts is unsure by about that much, and those from the blank were mostly more negative than the measured ones.", "threshold_shift_of_all_cells_V": {"mean": -0.796, "standard_error": 0.071, "cells": 125, "mean_from_the_stack_with_no_layer": -0.527}, "r2SCAN": {"vacuum_step_hafnia_less_silica_eV": -0.137, "slab_gap_eV": 2.108, "highest_filled_state_shares": {"O": 0.95, "Si": 0.0, "Hf": 0.05, "Po": 0.0, "Lu": 0.0}, "lowest_empty_state_shares": {"O": 0.47, "Si": 0.05, "Hf": 0.02, "Po": 0.46, "Lu": 0.0}, "threshold_shift_V": -1.508, "largest_force_left_eV_per_angstrom": 0.189, "dopants": {"Lu": {"effective_coordination_number": 5.38, "oxygen_bond_angstrom": 2.216, "share_of_its_oxygens_on_Si": 0.38, "share_of_its_oxygens_on_Hf": 0.69}, "Po": {"effective_coordination_number": 3.64, "oxygen_bond_angstrom": 2.092, "share_of_its_oxygens_on_Si": 0.48, "share_of_its_oxygens_on_Hf": 0.48}}, "Si_O_Si_bridges": 40, "oxygens_on_one_Si": 16, "O_O_bonds": 0}, "structure_from_the_learned_potentials": {"cell_angstrom": [10.5, 10.5, 29.0], "elements": "O Si Si O O Si Si O O Si O O Si O O O O O Si O O O O O O O O O Si O O Si O O O Si Si O O O Si O O O Si O O Si O O Si Si Si O Si O O O O Si O O Si Si Si O Si Si O O O O O O Hf O Hf Hf O O O O Hf Hf O Hf O O O O O O Hf Hf O O Hf Hf O O Hf O O Hf Hf O O O O Hf Hf O O Hf O O Hf O O O O O Hf O O Hf O Hf O Hf O O O O Hf O O O Hf O O O O Hf Po O O O Po O O O O O O Lu Po Po O O O O O Po Po Lu O", "tags": "01110100000101101000111101010101000000001111011110100011100101011101100111221122212122111222121122112212222111121121112212121211122222121122112111111111111111111111111", "positions_angstrom": [[0.079, 10.281, 7.525], [7.778, 3.2, 11.677], [5.493, 7.096, 12.894], [1.223, 3.663, 9.707], [1.404, 2.57, 7.321], [6.669, 3.374, 8.974], [5.028, 10.358, 6.89], [2.867, 2.865, 5.211], [10.083, 4.404, 7.545], [9.795, 4.608, 5.934], [2.537, 8.238, 8.294], [7.916, 3.142, 10.035], [1.362, 2.436, 5.7], [8.162, 6.795, 10.138], [4.645, 0.842, 11.818], [9.0, 10.304, 5.366], [5.492, 6.525, 11.378], [5.268, 10.115, 8.469], [1.043, 3.939, 8.121], [8.203, 4.44, 5.582], [8.837, 9.151, 9.158], [6.933, 7.561, 13.402], [1.8, 1.389, 10.847], [1.0, 9.451, 9.9], [4.459, 1.349, 6.586], [9.186, 8.304, 11.736], [0.972, 0.906, 5.31], [5.761, 7.566, 9.038], [0.024, 10.211, 5.888], [0.604, 6.153, 15.79], [4.045, 9.175, 6.357], [4.978, 2.275, 11.129], [6.815, 3.069, 7.366], [0.403, 8.743, 5.367], [2.076, 5.134, 7.726], [9.358, 0.05, 8.578], [3.682, 5.298, 7.948], [0.218, 3.483, 5.173], [10.279, 6.094, 5.484], [7.656, 1.917, 5.247], [5.479, 6.164, 9.807], [9.316, 6.576, 13.833], [6.183, 2.903, 12.03], [3.613, 3.203, 11.162], [0.621, 7.326, 6.107], [3.971, 5.579, 9.516], [4.516, 7.228, 20.184], [5.455, 9.036, 9.671], [6.776, 9.239, 10.649], [2.228, 7.192, 5.896], [0.56, 0.325, 10.64], [4.264, 2.882, 6.057], [7.805, 0.562, 6.111], [8.265, 0.832, 7.656], [9.391, 0.808, 13.11], [5.499, 2.379, 9.583], [6.36, 4.958, 9.191], [6.435, 10.212, 6.107], [4.238, 3.925, 7.315], [0.281, 6.971, 14.486], [4.31, 6.599, 7.195], [0.82, 6.904, 10.136], [3.308, 7.849, 6.905], [1.984, 3.018, 10.986], [1.078, 8.023, 8.987], [9.908, 1.018, 9.736], [7.058, 3.302, 5.795], [8.162, 8.416, 10.433], [4.134, 8.951, 10.572], [5.545, 3.432, 5.178], [0.199, 7.421, 7.691], [8.094, 4.632, 12.363], [9.269, 2.044, 18.151], [1.126, 6.798, 18.579], [4.16, 3.705, 22.301], [0.278, 3.708, 23.776], [2.253, 6.087, 17.049], [0.956, 10.278, 15.694], [5.575, 5.46, 21.818], [3.046, 5.455, 22.013], [2.72, 0.204, 23.824], [7.484, 9.546, 19.047], [6.824, 1.954, 23.402], [0.012, 5.447, 19.686], [8.297, 5.455, 22.014], [6.824, 8.953, 23.402], [3.292, 7.17, 15.878], [10.229, 1.116, 14.464], [6.548, 6.999, 18.765], [7.969, 7.203, 23.825], [5.529, 3.708, 23.773], [5.573, 1.958, 21.816], [0.118, 2.118, 19.72], [1.575, 8.952, 23.403], [4.078, 1.855, 17.626], [1.968, 1.566, 19.134], [1.574, 5.454, 23.404], [4.161, 7.205, 22.303], [6.624, 4.241, 18.692], [3.815, 5.202, 18.115], [1.574, 1.954, 23.402], [0.279, 0.208, 23.775], [2.086, 9.285, 19.563], [9.412, 3.705, 22.302], [9.411, 7.206, 22.302], [0.278, 7.209, 23.778], [0.324, 1.959, 21.818], [9.448, 3.725, 20.219], [9.846, 0.218, 20.102], [5.637, 8.863, 19.636], [5.285, 5.381, 19.567], [3.047, 8.954, 22.014], [9.621, 7.274, 20.169], [7.986, 3.554, 17.461], [7.97, 0.204, 23.824], [1.37, 3.946, 19.689], [8.319, 8.583, 14.455], [4.2, 3.751, 20.176], [2.719, 7.202, 23.826], [3.046, 1.956, 22.012], [9.057, 5.351, 18.143], [8.296, 8.955, 22.013], [3.248, 0.039, 18.594], [2.72, 3.704, 23.827], [6.985, 1.633, 17.155], [9.41, 0.206, 22.3], [4.496, 10.497, 20.158], [2.982, 3.341, 18.646], [4.404, 8.305, 13.247], [4.16, 0.206, 22.301], [5.528, 0.209, 23.774], [0.326, 5.459, 21.819], [8.297, 1.956, 22.012], [5.528, 7.208, 23.777], [0.253, 8.94, 19.543], [0.325, 8.958, 21.818], [5.382, 0.197, 15.222], [9.284, 3.821, 15.822], [6.825, 5.454, 23.403], [5.575, 8.958, 21.819], [8.012, 9.487, 16.181], [2.832, 4.437, 14.829], [7.97, 3.704, 23.826], [8.403, 0.165, 17.752], [5.355, 2.042, 15.949], [10.273, 9.735, 17.619], [2.523, 10.03, 14.33], [1.654, 4.072, 17.101], [3.297, 9.816, 12.27], [1.327, 6.698, 13.245], [2.441, 9.774, 16.873], [1.439, 3.813, 12.292], [10.437, 8.572, 14.794], [7.676, 6.827, 15.887], [8.763, 2.111, 12.367], [7.401, 5.276, 14.395], [8.281, 7.25, 17.774], [0.688, 3.27, 15.402], [4.768, 9.276, 17.872], [5.215, 5.763, 13.784], [8.233, 10.25, 13.438], [6.769, 3.861, 15.818], [0.002, 0.113, 12.12], [9.738, 6.292, 11.454], [2.943, 5.256, 13.086], [4.083, 9.056, 15.757], [1.178, 1.612, 16.443]]}, "structure_after_r2SCAN": {"cell_angstrom": [10.5, 10.5, 29.0], "elements": "O Si Si O O Si Si O O Si O O Si O O O O O Si O O O O O O O O O Si O O Si O O O Si Si O O O Si O O O Si O O Si O O Si Si Si O Si O O O O Si O O Si Si Si O Si Si O O O O O O Hf O Hf Hf O O O O Hf Hf O Hf O O O O O O Hf Hf O O Hf Hf O O Hf O O Hf Hf O O O O Hf Hf O O Hf O O Hf O O O O O Hf O O Hf O Hf O Hf O O O O Hf O O O Hf O O O O Hf Po O O O Po O O O O O O Lu Po Po O O O O O Po Po Lu O", "tags": "01110100000101101000111101010101000000001111011110100011100101011101100111221122212122111222121122112212222111121121112212121211122222121122112111111111111111111111111", "positions_angstrom": [[0.079, 10.281, 7.525], [7.78, 3.138, 11.633], [5.609, 7.045, 12.841], [1.222, 3.667, 9.705], [1.404, 2.57, 7.321], [6.664, 3.333, 8.966], [5.028, 10.358, 6.89], [2.867, 2.865, 5.211], [10.083, 4.404, 7.545], [9.795, 4.608, 5.934], [2.537, 8.238, 8.294], [7.921, 3.073, 9.996], [1.362, 2.436, 5.7], [8.177, 6.763, 10.084], [4.605, 0.782, 11.771], [9.0, 10.304, 5.366], [5.54, 6.458, 11.338], [5.268, 10.115, 8.469], [1.043, 3.939, 8.121], [8.203, 4.44, 5.582], [8.866, 9.138, 9.143], [7.076, 7.462, 13.257], [1.795, 1.409, 10.849], [1.037, 9.461, 9.9], [4.459, 1.349, 6.586], [9.243, 8.243, 11.682], [0.972, 0.906, 5.31], [5.827, 7.527, 8.98], [0.024, 10.211, 5.888], [0.728, 6.011, 15.548], [4.045, 9.175, 6.357], [4.974, 2.217, 11.105], [6.815, 3.069, 7.366], [0.403, 8.743, 5.367], [2.076, 5.134, 7.726], [9.358, 0.05, 8.578], [3.682, 5.298, 7.948], [0.218, 3.483, 5.173], [10.279, 6.094, 5.484], [7.656, 1.917, 5.247], [5.52, 6.14, 9.767], [9.515, 6.476, 13.626], [6.195, 2.831, 12.004], [3.639, 3.171, 11.143], [0.621, 7.326, 6.107], [3.997, 5.574, 9.504], [4.555, 7.124, 19.925], [5.489, 8.987, 9.624], [6.801, 9.198, 10.608], [2.228, 7.192, 5.896], [0.575, 0.338, 10.628], [4.264, 2.882, 6.057], [7.805, 0.562, 6.111], [8.265, 0.832, 7.656], [9.364, 0.749, 13.068], [5.498, 2.334, 9.559], [6.381, 4.915, 9.175], [6.435, 10.212, 6.107], [4.238, 3.925, 7.315], [0.452, 6.94, 14.298], [4.31, 6.599, 7.195], [0.838, 6.905, 10.121], [3.308, 7.849, 6.905], [2.001, 3.041, 11.0], [1.084, 8.025, 8.984], [9.91, 1.014, 9.732], [7.058, 3.302, 5.795], [8.191, 8.376, 10.408], [4.164, 8.846, 10.493], [5.545, 3.432, 5.178], [0.199, 7.421, 7.691], [8.128, 4.58, 12.27], [9.445, 1.976, 17.855], [1.209, 6.767, 18.358], [4.204, 3.604, 22.049], [0.322, 3.606, 23.524], [2.348, 6.033, 16.869], [1.001, 10.273, 15.58], [5.62, 5.358, 21.567], [3.09, 5.353, 21.761], [2.764, 0.102, 23.572], [7.555, 9.394, 18.804], [6.868, 1.853, 23.15], [0.101, 5.335, 19.455], [8.341, 5.354, 21.762], [6.869, 8.852, 23.15], [3.285, 7.001, 15.473], [10.148, 1.055, 14.443], [6.623, 6.882, 18.528], [8.013, 7.102, 23.574], [5.573, 3.606, 23.522], [5.617, 1.856, 21.564], [0.21, 2.027, 19.495], [1.619, 8.851, 23.151], [4.188, 1.788, 17.396], [2.035, 1.486, 18.843], [1.619, 5.352, 23.152], [4.205, 7.104, 22.051], [6.765, 4.128, 18.643], [3.899, 5.103, 17.841], [1.618, 1.853, 23.15], [0.323, 0.106, 23.523], [2.166, 9.241, 19.35], [9.456, 3.604, 22.05], [9.455, 7.105, 22.05], [0.322, 7.108, 23.526], [0.368, 1.857, 21.566], [9.516, 3.634, 19.936], [9.868, 0.129, 19.813], [5.697, 8.743, 19.411], [5.36, 5.279, 19.365], [3.091, 8.852, 21.762], [9.668, 7.166, 19.902], [8.064, 3.489, 17.342], [8.014, 0.102, 23.572], [1.47, 3.848, 19.52], [8.436, 8.508, 14.318], [4.249, 3.658, 19.918], [2.763, 7.1, 23.574], [3.09, 1.855, 21.761], [9.153, 5.295, 17.902], [8.34, 8.854, 21.762], [3.34, -0.042, 18.366], [2.765, 3.603, 23.575], [7.087, 1.546, 16.972], [9.454, 0.104, 22.049], [4.595, 10.407, 19.896], [3.04, 3.262, 18.41], [4.541, 8.287, 13.15], [4.204, 0.104, 22.049], [5.572, 0.108, 23.522], [0.37, 5.358, 21.567], [8.341, 1.855, 21.76], [5.572, 7.107, 23.525], [0.353, 8.848, 19.352], [0.369, 8.857, 21.566], [5.431, 0.074, 15.054], [9.237, 3.828, 15.561], [6.869, 5.352, 23.151], [5.619, 8.857, 21.567], [8.147, 9.451, 16.013], [2.969, 4.157, 14.745], [8.015, 3.602, 23.574], [8.503, 0.103, 17.599], [5.468, 1.916, 15.764], [10.39, 9.681, 17.396], [2.588, 9.98, 14.148], [1.576, 4.087, 16.979], [3.314, 9.721, 12.18], [1.557, 6.751, 13.113], [2.508, 9.667, 16.664], [1.493, 3.871, 12.282], [10.55, 8.502, 14.657], [7.835, 6.829, 15.706], [8.77, 2.064, 12.323], [7.643, 5.132, 14.409], [8.382, 7.199, 17.64], [0.725, 3.307, 15.239], [4.814, 9.117, 17.641], [5.273, 5.738, 13.754], [8.208, 10.174, 13.295], [6.734, 3.891, 15.828], [0.028, 0.09, 12.105], [9.751, 6.224, 11.354], [3.121, 5.259, 13.17], [4.139, 8.933, 15.547], [1.434, 1.636, 16.124]]}, "run_times": ["melt and quench of 2 cells with the learned potential PET-MAD, 64 runs (167 atoms): 2,198 to 5,566 s each on 4 vCPUs (AMD EPYC, Intel Xeon).", "r²SCAN relaxation, 126 runs (167 atoms): 464 to 2,508 s each on 16 vCPUs (AMD EPYC, Intel Xeon).", "HSE06 single point, 4 runs (167 atoms): 649 to 1,400 s each on 16 vCPUs (AMD EPYC, Intel Xeon)."]}